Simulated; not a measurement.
{"formula": "CaHI2", "space_group": "C2/m", "property": "effective masses", "method": {"name": "r²SCAN+rVV10 without spin–orbit coupling or phonons, as the bare bands' conductivity masses, averaged over each edge's carriers at 300 K", "program": "The DFT code and BoltzTraP2 26.3.1", "known_error": "In our tests against HSE06 with spin–orbit coupling, r²SCAN's mean masses were 8% off for the electrons of 12 semiconductors and 13% off for the holes of nine, which were mostly too light."}, "notes": ["The layers lie in the bc plane.", "A carrier's mass is the harmonic mean over directions.", "The distance to the next band is the least at one k-point, among the states within 0.1 eV of the edge.", "Spin–orbit coupling on its heavy atoms can change the masses markedly.", "Coordinates of k are in the reciprocal axes of the conventional cell.", "The remaining notes are on the crystal's structure and ground state.", "The gap of a halide in r²SCAN+rVV10 is typically 25 to 35% too narrow, by our tests.", "With spin–orbit coupling a gap in r²SCAN+rVV10 is usually too narrow, so it needn't be nearer the real one than the gap without."], "caution": "Some of these results are doubtful; see the notes after them.", "values": {"electron_mass_mₑ": 1.0, "electron_masses_by_direction_mₑ": {"at 2° from c": 0.65, "along b": 0.79, "at 2° from the normal to the bc plane": 9.7}, "electron_mass_within_layers_mₑ": 0.71, "electron_density_of_states_mass_mₑ": 2.4, "effective_density_of_conduction_states_at_300_K_per_cm3": 9.5e+19, "conduction_bottom_at": "near k = (0.03, 0.5, −0.5)", "distance_to_the_next_conduction_band_eV": 0.02, "hole_mass_mₑ": 1.9, "hole_masses_by_direction_mₑ": {"at 5° from the normal to the bc plane": 1.3, "along b": 2.4, "at 5° from c": 2.5}, "hole_mass_within_layers_mₑ": 2.4, "hole_density_of_states_mass_mₑ": 4.9, "effective_density_of_valence_states_at_300_K_per_cm3": 2.7e+20, "valence_top_at": "near k = (0.16, 0.01, −0.2)", "distance_to_the_next_valence_band_eV": 0.0}, "structure": {"cell": {"a": 16.951, "b": 4.508, "c": 7.828, "beta": 116.6}, "sites": [["Ca", "4i", 0.2448, 1, 0.2453], ["H", "4i", 0.0011, 1, 0.9537], ["I", "4i", 0.1361, 1, 0.7973], ["I", "4i", 0.3665, 1, 0.6868]], "relaxed_in": "r²SCAN+rVV10", "starting_structure": "a calculated one from the Alexandria database"}, "ground_state": {"method": "r²SCAN+rVV10", "program": "dft", "energy_above_hull_meV_per_atom": 20, "magnetic_order": "none"}, "notes_on_the_results": {"notes": ["The valence band comes within 0.02 eV of its top at a point near k = (0.07, 0.07, −0.07) too.", "With spin–orbit coupling the valence top is at Γ, so the holes' masses may differ from these.", "The remaining notes are on the crystal's structure and ground state.", "The crystal's relaxation moved far from the starting structure.", "The crystal's relaxation began in space group P-1 with 8 atoms in the primitive cell, and ended within 0.03 Å of the higher symmetry of space group C2/m."]}, "run_times": {"this_property": ["r²SCAN+rVV10 single point with band energies, 5 runs (8 atoms, 45 k-points): from 5 s (bands at 113 k-points) to 16 s (bands at 320 k-points) on 16 vCPUs, summing to 43 s.", "r²SCAN+rVV10 single point with band energies (8 atoms, 45 k-points, bands at 2 k-points): 7 s on 4 vCPUs (AMD EPYC).", "BoltzTraP2, band interpolation and Boltzmann transport (8 atoms, 7 bands, 628 irreducible k-points): 10 s on 4 vCPUs (AMD EPYC).", "Together these used 13 vCPU-minutes."]}}